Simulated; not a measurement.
{"formula": "AgAlSeS", "space_group": "I2_12_12_1", "property": "infrared spectrum", "method": {"name": "r²SCAN, from the harmonic vibrations at Γ and the Born charges", "program": "dft", "known_error": "In our tests of r²SCAN on 200 measured infrared and Raman lines of 41 crystals, half of the frequencies were within 1.6% and nine in ten within 7%, soft ones worst, but no intensity was compared with a measurement."}, "notes": ["By symmetry, the optical modes are 4A, seen in Raman spectra alone; and 5B1 + 6B2 + 6B3, seen in both Raman and infrared spectra.", "Only a few kinds of bond are examined in naming a mode's motion, so it may also stretch others.", "The lines are at their harmonic, transverse frequencies. Stability away from Γ wasn't calculated. Intensities are areas, averaged over directions and for a mole of the formula as it's written. A relative one has the largest as 100, and is null where symmetry forbids the line. Brackets give the direction of the field that is absorbed. Only the main shares of the kinetic energy are given.", "The remaining notes are on the crystal's structure and ground state.", "r²SCAN puts Cu's and Ag's filled d levels too high, so such a compound's gap is typically 0.6 to 1.1 eV too narrow, and can close."], "caution": "Some of these results are doubtful; see the notes after them.", "structure": {"cell": {"a": 5.763, "b": 5.96, "c": 10.63}, "sites": [["Ag", "4c", 0, 0.25, 0.1068], ["Al", "4c", 0, 0.25, 0.6213], ["Se", "4a", 0.2801, 0, 0.25], ["S", "4b", 0.25, 0.5515, 0]], "relaxed_in": "r²SCAN", "starting_structure": "a calculated one from the Open Quantum Materials Database"}, "values": {"infrared_active_lines": 17, "strongest_line_cm-1": 410, "its_intensity_km_per_mol": 316, "total_intensity_km_per_mol": 1287, "highest_polar_longitudinal_frequency_cm-1": 468, "lines": [{"frequency_cm-1": 20, "symmetry": "B2 (∥ b)", "relative_intensity": 0, "raman_active": true, "kinetic_energy": "Ag 77%"}, {"frequency_cm-1": 41, "symmetry": "B3 (∥ a)", "relative_intensity": 0, "raman_active": true, "kinetic_energy": "Ag 77%"}, {"frequency_cm-1": 54, "symmetry": "A", "relative_intensity": null, "raman_active": true, "kinetic_energy": "Ag 92%"}, {"frequency_cm-1": 67, "symmetry": "B1 (∥ c)", "relative_intensity": 0, "raman_active": true, "kinetic_energy": "Ag 47%, Se 24%, Al 19%"}, {"frequency_cm-1": 99, "symmetry": "B2 (∥ b)", "relative_intensity": 2, "raman_active": true, "kinetic_energy": "Se 43%, Ag 42%"}, {"frequency_cm-1": 99, "symmetry": "B3 (∥ a)", "relative_intensity": 5, "raman_active": true, "kinetic_energy": "Ag 58%"}, {"frequency_cm-1": 151, "symmetry": "B2 (∥ b)", "relative_intensity": 4, "raman_active": true, "kinetic_energy": "Se 75%, Ag 24%"}, {"frequency_cm-1": 157, "symmetry": "B1 (∥ c)", "relative_intensity": 7, "raman_active": true, "kinetic_energy": "Se 87%"}, {"frequency_cm-1": 170, "symmetry": "A", "relative_intensity": null, "raman_active": true, "kinetic_energy": "Se 89%"}, {"frequency_cm-1": 172, "symmetry": "B3 (∥ a)", "relative_intensity": 0, "raman_active": true, "kinetic_energy": "Al 35%, Se 30%, S 27%"}, {"frequency_cm-1": 198, "symmetry": "B2 (∥ b)", "relative_intensity": 3, "raman_active": true, "kinetic_energy": "S 50%, Al 26%"}, {"frequency_cm-1": 209, "symmetry": "B3 (∥ a)", "relative_intensity": 7, "raman_active": true, "kinetic_energy": "S 85%"}, {"frequency_cm-1": 220, "symmetry": "B1 (∥ c)", "relative_intensity": 11, "raman_active": true, "kinetic_energy": "S 91%"}, {"frequency_cm-1": 266, "symmetry": "A", "relative_intensity": null, "raman_active": true, "kinetic_energy": "S 78%, Al 17%"}, {"frequency_cm-1": 274, "symmetry": "B1 (∥ c)", "relative_intensity": 17, "raman_active": true, "kinetic_energy": "Se 49%, S 27%, Al 25%", "motion": "stretches Al–Se"}, {"frequency_cm-1": 350, "symmetry": "B2 (∥ b)", "relative_intensity": 58, "raman_active": true, "kinetic_energy": "Al 75%, Se 25%", "motion": "stretches Al–Se"}, {"frequency_cm-1": 368, "symmetry": "B3 (∥ a)", "relative_intensity": 28, "raman_active": true, "kinetic_energy": "Al 88%", "motion": "stretches Al–Se"}, {"frequency_cm-1": 387, "symmetry": "A", "relative_intensity": null, "raman_active": true, "kinetic_energy": "Al 77%, S 20%", "motion": "stretches Al–S and Al–Se"}, {"frequency_cm-1": 410, "symmetry": "B1 (∥ c)", "relative_intensity": 100, "raman_active": true, "kinetic_energy": "S 59%, Al 39%", "motion": "stretches Al–S"}, {"frequency_cm-1": 418, "symmetry": "B2 (∥ b)", "relative_intensity": 65, "raman_active": true, "kinetic_energy": "Al 70%, S 30%", "motion": "stretches Al–S"}, {"frequency_cm-1": 429, "symmetry": "B3 (∥ a)", "relative_intensity": 99, "raman_active": true, "kinetic_energy": "S 51%, Al 49%", "motion": "stretches Al–S"}]}, "ground_state": {"method": "r²SCAN", "program": "dft", "energy_above_hull_meV_per_atom": 4, "magnetic_order": "none"}, "notes_on_the_results": {"notes": ["The second strongest line, at 429 cm⁻¹, is 99% as strong as the strongest, so a small error could make them change places.", "The Born charges, as means over directions and each element's atoms, are 1.09 for Ag, 2.62 for Al, −1.74 for Se and −1.97 for S. A line's dipole needn't follow from the mean Born charges, since their principal values run from −2.40 to −1.27 for Se and from −2.77 to −1.29 for S."]}, "run_times": {"this_property": ["r²SCAN DFPT Γ-point phonons, permittivity and Born charges with their ground state (8 atoms, 75 k-points, further k-points of its own for the field's response): 35 s on 16 vCPUs (AMD EPYC)."]}}